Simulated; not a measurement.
{"material": "Ga(010) on N-ended TaN(0001) (tungsten carbide structure)", "family": "metal films on conducting carbides and nitrides", "design": {"metal": "Ga(010)", "substrate": "theta-TaN(0001):N"}, "interface": "Ga(010) on N-ended TaN(0001) (tungsten carbide structure)", "metal_structure": "α-gallium", "model": "A clean film on a clean face, at 0 K. It is strained to a common cell with at least six of its atoms to a layer, and never to a smaller one or a multiple of that, even where the two lattices match, so it usually meets the face at many different sites. The work of adhesion is the work to part them, or twice the metal's surface energy if that is less. The contact angle follows from it by the Young–Dupré equation.", "method": "r²SCAN+rVV10 with PAW at 450 eV, in the DFT code. The learned potential PET-MAD searched for the face's reconstruction and the film's placing, and DFT relaxed the lowest that it found, with the ceramic's lower half held and the film's outer layers rigid. There is no dipole correction. Each material's crystal and surface energy, and an insulator's band edges, were calculated once beforehand, and aren't among this design's timed runs.", "check_against_measurements": {"summary": "The work of adhesion was compared with published wetting, mostly read at second hand (Samsonov 1980, Xiao 1996, Nicholas 1998, Frage 2002, and others). Nearly all is of liquid drops, whose works were divided by 0.78, the median ratio of the liquids' measured tensions to the calculated surface energies. Only six pairs on these crystals were scored, too few for a verdict. Changes between Ag, Cu, Co and Ni on TiN were 0.89 J/m² off, against 1.68 for predicting none. The one change of substrate was 2.7 J/m² off, against a single doubtful angle for Co on ZrN, so the least change is supported only for a change of metal. On TiN and TiC, Ag, Cu, Co and Sn came out 0.5 to 1.2 J/m² too high. Pairs that reacted in the laboratory or were disputed were left out, though some are allowed here, such as Co on TiC. The angle was not scored, and the height is unchecked. Those six are all on the rock salt structure. Two that were found later, Cu on Mo₂C and Ag on Ti₂SnC, were missed by 0.1 and 0.2 J/m². The second was calculated to wet fully, so its value is just twice silver's surface energy. The other structures are unchecked, as are films of Sb, Bi and compounds.", "properties": {"work of adhesion": {"bar": "missed, with an error in a change of 1.30 J/m² where at most 0.45 was allowed, on 4 independent changes where 8 were needed", "least_change_taken_as_resolved": "1.5 J/m²"}}}, "known_limit": "The work to part is the strained film's, while the metal's surface energy is the unstrained one. The contact angle, the cap on the work of adhesion and any interface energy therefore mix the two, and may be biased where the strain changes the film's area by over 5%, as it does in this cell. The size of that bias wasn't calculated.", "warnings": ["This face's ending names its highest atoms, or an ionic crystal's highest cation, which needn't make up its whole outer plane."], "caution": "Some of these results are doubtful; see the notes after them.", "work_of_adhesion_J_per_m2": 2.64, "work_to_part_J_per_m2": 2.85, "work_to_part_before_sides_relax_J_per_m2": 4.54, "work_to_part_by_PET_MAD_J_per_m2": 2.2, "given_back_as_sides_relax_J_per_m2": {"film": 0.27, "ceramic": 1.42}, "contact_angle_degrees": 0, "metal_surface_energy_J_per_m2": 1.32, "ceramic_surface_energy_mean_of_both_faces_J_per_m2": 4.51, "first_layer_above_highest_ceramic_atom_angstrom": 1.48, "first_layer_to_nearest_ceramic_atom": {"Ga–Ta": {"least_angstrom": 2.64, "mean_angstrom": 3.1, "film_atoms": 12, "film_atoms_near_the_least": 6, "near_means_within_angstrom": 0.35}, "Ga–N": {"least_angstrom": 1.87, "mean_angstrom": 1.94, "film_atoms": 12, "film_atoms_near_the_least": 12, "near_means_within_angstrom": 0.35}}, "in_the_top_angstrom_of_a_cell_of_the_bare_face": "1 N", "area_angstrom2": 111.5, "film_principal_strains": [-0.0214, -0.052], "angle_as_laid_between_film_shortest_in_plane_bond_and_face_shortest_repeat_degrees": 4.4, "k_mesh": [3, 2, 1], "crystals": ["TaN is indexed in P-6m2, with a = 2.930 Å, c = 2.880 Å, as DFT relaxed it. It started from the Crystallography Open Database's entry 1538016, which PET-MAD relaxed first.", "Ga is indexed in Cmce, with a = 4.461 Å, b = 7.564 Å, c = 4.491 Å, as DFT relaxed it."], "structure_relaxed_by_PET_MAD": {"cell_angstrom": [[-4.395, -7.612, 0.0], [13.184, -2.537, 0.0], [0.0, 0.0, 28.957]], "elements": ["Ta", "Ta", "Ta", "Ta", "Ta", "Ta", "Ta", "Ta", "Ta", "Ta", "Ta", "Ta", "Ta", "Ta", "Ta", "N", "N", "N", "N", "N", "N", "N", "N", "N", "N", "N", "N", "N", "N", "N", "Ta", "Ta", "Ta", "Ta", "Ta", "Ta", "Ta", "Ta", "Ta", "Ta", "Ta", "Ta", "Ta", "Ta", "Ta", "N", "N", "N", "N", "N", "N", "N", "N", "N", "N", "N", "N", "N", "N", "N", "Ta", "Ta", "Ta", "Ta", "Ta", "Ta", "Ta", "Ta", "Ta", "Ta", "Ta", "Ta", "Ta", "Ta", "Ta", "N", "N", "N", "N", "N", "N", "N", "N", "N", "N", "N", "N", "N", "N", "N", "Ga", "Ga", "Ga", "Ga", "Ga", "Ga", "Ga", "Ga", "Ga", "Ga", "Ga", "Ga", "Ga", "Ga", "Ga", "Ga", "Ga", "Ga", "Ga", "Ga", "Ga", "Ga", "Ga", "Ga", "Ga", "Ga", "Ga", "Ga", "Ga", "Ga", "Ga", "Ga", "Ga", "Ga", "Ga", "Ga", "Ga", "Ga", "Ga", "Ga", "Ga", "Ga", "Ga", "Ga", "Ga", "Ga", "Ga", "Ga", "Ga", "Ga", "Ga", "Ga", "Ga", "Ga", "Ga", "Ga", "Ga", "Ga", "Ga", "Ga", "Ga", "Ga", "Ga", "Ga", "Ga", "Ga", "Ga", "Ga", "Ga", "Ga", "Ga", "Ga"], "positions_angstrom": [[7.329, -7.615, 5.5], [4.399, -7.615, 5.5], [1.469, -7.615, 5.5], [-1.46, -7.615, 5.5], [8.794, -5.078, 5.5], [5.864, -5.078, 5.5], [2.934, -5.078, 5.5], [0.004, -5.078, 5.5], [-2.925, -5.078, 5.5], [10.259, -2.54, 5.5], [7.329, -2.54, 5.5], [4.399, -2.54, 5.5], [1.469, -2.54, 5.5], [-1.46, -2.54, 5.5], [0.004, -0.003, 5.5], [4.394, -5.92, 6.962], [1.464, -5.92, 6.962], [-1.465, -5.92, 6.962], [8.789, -8.457, 6.962], [5.859, -3.382, 6.962], [2.93, -3.382, 6.962], [-0.0, -3.382, 6.962], [10.254, -5.92, 6.962], [7.324, -5.92, 6.962], [2.929, -8.457, 6.962], [-0.0, -8.457, 6.962], [1.464, -0.845, 6.962], [11.719, -3.382, 6.962], [8.789, -3.382, 6.962], [5.859, -8.457, 6.962], [7.325, -7.612, 8.377], [4.395, -7.612, 8.377], [1.465, -7.612, 8.377], [-1.465, -7.612, 8.377], [8.79, -5.075, 8.377], [5.86, -5.075, 8.377], [2.93, -5.075, 8.377], [-0.0, -5.075, 8.377], [-2.93, -5.075, 8.377], [10.254, -2.537, 8.377], [7.325, -2.537, 8.377], [4.395, -2.537, 8.377], [1.465, -2.537, 8.377], [-1.465, -2.537, 8.377], [0.0, 0.0, 8.377], [4.406, -5.92, 9.778], [1.479, -5.928, 9.781], [-1.462, -5.921, 9.766], [8.784, -8.458, 9.782], [5.85, -3.373, 9.787], [2.93, -3.374, 9.78], [0.001, -3.387, 9.779], [10.249, -5.913, 9.77], [7.319, -5.915, 9.78], [2.931, -8.459, 9.788], [4.394, -0.841, 9.796], [1.462, -0.842, 9.791], [11.716, -3.385, 9.787], [8.782, -3.377, 9.781], [5.867, -8.462, 9.79], [7.331, -7.59, 11.314], [4.43, -7.63, 11.278], [1.474, -7.614, 11.283], [-1.47, -7.582, 11.308], [8.764, -5.06, 11.222], [5.855, -5.044, 11.269], [2.969, -5.064, 11.253], [0.026, -5.103, 11.238], [-2.944, -5.062, 11.246], [10.247, -2.556, 11.319], [7.297, -2.535, 11.267], [4.362, -2.519, 11.328], [1.447, -2.527, 11.278], [-1.469, -2.541, 11.253], [-4.41, -7.616, 11.315], [4.425, -5.966, 12.58], [1.55, -5.896, 12.573], [-1.459, -5.855, 12.482], [8.821, -8.436, 12.512], [5.811, -3.348, 12.547], [2.863, -3.406, 12.527], [-0.016, -3.469, 12.562], [10.229, -5.906, 12.535], [7.315, -5.884, 12.594], [2.994, -8.44, 12.606], [4.392, -0.772, 12.533], [1.452, -0.84, 12.528], [11.713, -3.439, 12.533], [8.756, -3.388, 12.59], [5.908, -8.478, 12.551], [-0.047, -7.982, 14.384], [-2.855, -11.732, 13.771], [3.635, -9.764, 14.014], [1.454, -13.474, 14.025], [7.236, -11.762, 14.311], [9.107, -8.394, 14.37], [0.93, -10.789, 14.402], [2.929, -6.75, 13.769], [4.52, -12.672, 13.921], [6.198, -8.535, 14.45], [7.309, -14.474, 13.68], [10.344, -10.925, 14.409], [0.823, -5.673, 15.762], [-1.219, -9.907, 15.842], [4.269, -7.57, 15.85], [2.808, -11.81, 15.825], [8.108, -10.085, 15.927], [6.142, -14.088, 15.84], [1.904, -8.657, 15.811], [-0.735, -12.467, 15.727], [5.416, -10.701, 15.782], [3.36, -14.384, 15.82], [9.222, -12.872, 15.769], [11.465, -8.954, 15.759], [1.592, -8.985, 18.251], [-0.605, -12.791, 18.251], [5.255, -11.1, 18.251], [7.452, -7.294, 18.251], [8.917, -13.214, 18.251], [11.114, -9.408, 18.251], [-0.964, -9.184, 18.251], [-3.161, -12.99, 18.251], [2.698, -11.298, 18.251], [4.896, -7.492, 18.251], [6.361, -13.412, 18.251], [8.558, -9.607, 18.251], [2.691, -7.082, 19.676], [0.494, -10.888, 19.676], [6.353, -9.196, 19.676], [4.156, -13.002, 19.676], [10.016, -11.311, 19.676], [7.818, -15.117, 19.676], [0.135, -7.281, 19.676], [-2.062, -11.087, 19.676], [3.797, -9.395, 19.676], [1.6, -13.201, 19.676], [7.459, -11.51, 19.676], [9.657, -7.704, 19.676], [-0.239, -7.928, 22.033], [-2.436, -11.734, 22.033], [3.424, -10.042, 22.033], [1.226, -13.848, 22.033], [7.086, -12.157, 22.033], [9.283, -8.351, 22.033], [0.867, -10.241, 22.033], [3.065, -6.435, 22.033], [4.53, -12.355, 22.033], [6.727, -8.549, 22.033], [8.192, -14.47, 22.033], [10.389, -10.664, 22.033], [0.86, -6.025, 23.457], [-1.338, -9.831, 23.457], [4.522, -8.139, 23.457], [2.325, -11.945, 23.457], [8.184, -10.254, 23.457], [5.987, -14.06, 23.457], [1.966, -8.338, 23.457], [-0.231, -12.144, 23.457], [5.628, -10.452, 23.457], [3.431, -14.258, 23.457], [9.29, -12.567, 23.457], [11.488, -8.761, 23.457]]}, "structure_relaxed_by_DFT": {"cell_angstrom": [[-4.395, -7.612, 0.0], [13.184, -2.537, 0.0], [0.0, 0.0, 28.957]], "elements": ["Ta", "Ta", "Ta", "Ta", "Ta", "Ta", "Ta", "Ta", "Ta", "Ta", "Ta", "Ta", "Ta", "Ta", "Ta", "N", "N", "N", "N", "N", "N", "N", "N", "N", "N", "N", "N", "N", "N", "N", "Ta", "Ta", "Ta", "Ta", "Ta", "Ta", "Ta", "Ta", "Ta", "Ta", "Ta", "Ta", "Ta", "Ta", "Ta", "N", "N", "N", "N", "N", "N", "N", "N", "N", "N", "N", "N", "N", "N", "N", "Ta", "Ta", "Ta", "Ta", "Ta", "Ta", "Ta", "Ta", "Ta", "Ta", "Ta", "Ta", "Ta", "Ta", "Ta", "N", "N", "N", "N", "N", "N", "N", "N", "N", "N", "N", "N", "N", "N", "N", "Ga", "Ga", "Ga", "Ga", "Ga", "Ga", "Ga", "Ga", "Ga", "Ga", "Ga", "Ga", "Ga", "Ga", "Ga", "Ga", "Ga", "Ga", "Ga", "Ga", "Ga", "Ga", "Ga", "Ga", "Ga", "Ga", "Ga", "Ga", "Ga", "Ga", "Ga", "Ga", "Ga", "Ga", "Ga", "Ga", "Ga", "Ga", "Ga", "Ga", "Ga", "Ga", "Ga", "Ga", "Ga", "Ga", "Ga", "Ga", "Ga", "Ga", "Ga", "Ga", "Ga", "Ga", "Ga", "Ga", "Ga", "Ga", "Ga", "Ga", "Ga", "Ga", "Ga", "Ga", "Ga", "Ga", "Ga", "Ga", "Ga", "Ga", "Ga", "Ga"], "positions_angstrom": [[7.329, -7.615, 5.5], [4.399, -7.615, 5.5], [1.469, -7.615, 5.5], [-1.46, -7.615, 5.5], [8.794, -5.078, 5.5], [5.864, -5.078, 5.5], [2.934, -5.078, 5.5], [0.004, -5.078, 5.5], [-2.925, -5.078, 5.5], [10.259, -2.54, 5.5], [7.329, -2.54, 5.5], [4.399, -2.54, 5.5], [1.469, -2.54, 5.5], [-1.46, -2.54, 5.5], [0.004, -0.003, 5.5], [4.394, -5.92, 6.962], [1.464, -5.92, 6.962], [-1.465, -5.92, 6.962], [8.789, -8.457, 6.962], [5.859, -3.382, 6.962], [2.93, -3.382, 6.962], [-0.0, -3.382, 6.962], [10.254, -5.92, 6.962], [7.324, -5.92, 6.962], [2.929, -8.457, 6.962], [-0.0, -8.457, 6.962], [1.464, -0.845, 6.962], [11.719, -3.382, 6.962], [8.789, -3.382, 6.962], [5.859, -8.457, 6.962], [7.325, -7.612, 8.377], [4.395, -7.612, 8.377], [1.465, -7.612, 8.377], [-1.465, -7.612, 8.377], [8.79, -5.075, 8.377], [5.86, -5.075, 8.377], [2.93, -5.075, 8.377], [0.0, -5.075, 8.377], [-2.93, -5.075, 8.377], [10.254, -2.537, 8.377], [7.325, -2.537, 8.377], [4.395, -2.537, 8.377], [1.465, -2.537, 8.377], [-1.465, -2.537, 8.377], [0.0, 0.0, 8.377], [4.408, -5.924, 9.788], [1.481, -5.928, 9.785], [-1.463, -5.917, 9.778], [8.786, -8.457, 9.79], [5.85, -3.376, 9.799], [2.924, -3.379, 9.793], [0.0, -3.392, 9.786], [10.252, -5.915, 9.779], [7.322, -5.913, 9.79], [2.931, -8.46, 9.795], [4.394, -0.841, 9.804], [1.462, -0.843, 9.797], [11.712, -3.391, 9.797], [8.782, -3.382, 9.792], [5.868, -8.463, 9.796], [7.334, -7.598, 11.293], [4.434, -7.637, 11.266], [1.463, -7.618, 11.278], [-1.471, -7.586, 11.292], [8.773, -5.061, 11.221], [5.864, -5.051, 11.26], [2.976, -5.066, 11.25], [0.021, -5.114, 11.237], [-2.947, -5.071, 11.241], [10.253, -2.56, 11.296], [7.294, -2.542, 11.26], [4.355, -2.524, 11.302], [1.445, -2.518, 11.272], [-1.468, -2.539, 11.252], [-4.407, -7.617, 11.298], [4.404, -5.985, 12.581], [1.54, -5.883, 12.573], [-1.464, -5.885, 12.49], [8.805, -8.454, 12.502], [5.827, -3.365, 12.52], [2.882, -3.41, 12.529], [0.002, -3.473, 12.575], [10.259, -5.932, 12.546], [7.317, -5.916, 12.582], [2.984, -8.432, 12.604], [4.398, -0.805, 12.515], [1.456, -0.843, 12.511], [11.722, -3.406, 12.521], [8.777, -3.38, 12.576], [5.897, -8.478, 12.528], [-0.071, -7.973, 14.348], [-2.862, -11.697, 13.754], [3.606, -9.781, 13.968], [1.45, -13.461, 13.998], [7.239, -11.748, 14.258], [9.06, -8.386, 14.352], [0.755, -10.768, 14.297], [2.898, -6.76, 13.749], [4.471, -12.713, 13.857], [6.236, -8.568, 14.392], [7.32, -14.514, 13.686], [10.397, -10.854, 14.374], [0.896, -5.734, 15.733], [-1.259, -9.897, 15.83], [4.32, -7.659, 15.834], [2.743, -11.689, 15.758], [8.205, -10.161, 15.921], [6.028, -13.953, 15.8], [1.904, -8.695, 15.784], [-0.718, -12.53, 15.719], [5.403, -10.673, 15.783], [3.293, -14.349, 15.808], [9.194, -12.812, 15.756], [11.472, -8.853, 15.743], [1.593, -8.981, 18.235], [-0.604, -12.787, 18.235], [5.256, -11.096, 18.235], [7.453, -7.29, 18.235], [8.918, -13.21, 18.235], [11.115, -9.404, 18.235], [-0.963, -9.18, 18.235], [-3.16, -12.986, 18.235], [2.699, -11.294, 18.235], [4.897, -7.488, 18.235], [6.362, -13.408, 18.235], [8.559, -9.603, 18.235], [2.692, -7.078, 19.66], [0.495, -10.884, 19.66], [6.354, -9.192, 19.66], [4.157, -12.998, 19.66], [10.017, -11.307, 19.66], [7.819, -15.113, 19.66], [0.136, -7.277, 19.66], [-2.062, -11.083, 19.66], [3.798, -9.391, 19.66], [1.601, -13.197, 19.66], [7.46, -11.506, 19.66], [9.658, -7.7, 19.66], [-0.238, -7.924, 22.016], [-2.435, -11.73, 22.016], [3.424, -10.038, 22.016], [1.227, -13.844, 22.016], [7.087, -12.153, 22.016], [9.284, -8.347, 22.016], [0.868, -10.237, 22.016], [3.066, -6.431, 22.016], [4.531, -12.351, 22.016], [6.728, -8.545, 22.016], [8.193, -14.466, 22.016], [10.39, -10.66, 22.016], [0.861, -6.021, 23.441], [-1.336, -9.827, 23.441], [4.523, -8.135, 23.441], [2.326, -11.941, 23.441], [8.185, -10.25, 23.441], [5.988, -14.056, 23.441], [1.967, -8.334, 23.441], [-0.23, -12.14, 23.441], [5.629, -10.448, 23.441], [3.432, -14.254, 23.441], [9.292, -12.563, 23.441], [11.489, -8.757, 23.441]]}, "work_of_adhesion_is_capped": "The calculated work to part is larger than the metal's own work of cohesion, so the work of adhesion is the latter. The work to part is the interface's, and a margin of under about 0.1 J/m² doesn't settle which would break first.", "notes_on_the_results": {"warnings": ["The ceramic's top, from which the height is taken, is at its highest N, and 0.22 Å above the bare face's. Of the atoms in its outer 1 Å, 15 of 15 N have risen by 0.11 to 0.22 Å.", "Ga(010) is a costly face of α-Ga (1.32 J/m², against 0.75 for (100) by the same method), so it overstates how strongly gallium can hold."]}, "run_times": ["search of a film's placings with PET-MAD (162 atoms): 102 s on 16 vCPUs (AMD EPYC).", "r²SCAN+rVV10 relaxation of a slab, 6 runs (72 to 162 atoms): 53 to 800 s each on 16 vCPUs (AMD EPYC, Intel Xeon)."]}